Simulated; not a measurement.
{"property": "adsorption energy", "adsorbate": "Hf(NEt2)4", "adsorbate_name": "tetrakis(diethylamido)hafnium", "adsorbate_formula": "C16H40HfN4", "surface": "Mo(110), with half a layer of O in threefold hollows (2×1)", "series": ["Adsorption of compounds of Hf on Mo(110), with half a layer of O in threefold hollows (2×1), changing the ligands", "Adsorption of Hf(NEt2)4 on metals with adsorbed O, changing the metal, with its usual cover of O", "Adsorption of Hf(NEt2)4 on the metals, nitrides and oxides that meet in selective deposition, changing the surface"], "definition": "The energy of the slab with one adsorbate, less those of the relaxed clean slab and the free adsorbate, so that a negative one means binding. It has no zero-point, thermal or spin–orbit term.", "method": "Plane-wave PAW DFT, with a dipole correction and Gaussian smearing of 0.2 eV, extrapolated to none. r²SCAN+rVV10 relaxed the slabs at a cutoff of 570 eV with a shifted 2×2 mesh, and their energies are single points with a shifted 3×3 mesh. rev-vdW-DF2 and vdW-DF2 each relaxed the lowest structure and its references again, with no search of its own (so a looser form may be lower in it) and with the slab scaled to its own lattice, at 510 eV (570 for vdW-DF2). The free adsorbate is in a box, at Γ with 0.01 eV of smearing, relaxed from a conformer that the learned potential OrbMol chose. The DFT code's cutoffs are the middle of a smooth edge, and its single points have its search for lower electronic states. The slab's runs have no spin.", "slab": "The slab was cut from the bulk crystal, with 4 atomic layers. The lowest 2 are held at the bulk's places. Its pattern was then repeated in a wider cell. Its cell has 104 Mo and 13 O, and one adsorbate on one side, which is 0.55 per nm².", "search": "The learned potential PET-MAD with D3 and another learned potential proposed poses from 240 starts and 48 further moves. DFT took a few steps in 10 trials, and went on to relax 5. The search was for the whole molecule, and didn't look for its reactions, whose products may lie much lower. Starts were put in contact, so a barrier may lie between the gas and a structure here.", "known_errors": "This sort of face wasn't checked against measurements. On others r²SCAN+rVV10 mostly bound small adsorbates too strongly, with mean errors of 23% for atoms, radicals and CO on bare metals, 31% for other molecules there and 41% on bare conducting compounds. Against the RPA on its own structures, on Cu, Ru, Mo and TiN, r²SCAN+rVV10 bound molecules more strongly by 0.42 eV on average (44%, in 38 cases), and atoms and radicals by 0.45 eV (12%, in 17). rev-vdW-DF2 did so by 21% and 13%. In 70 random cases, two searches that were at least as thorough as this one differed by over 0.05 eV in five (by up to 1.2 eV, or about 50%), and in a sixth only one of them found a minimum with the molecule whole. So a lower structure is missed in a few per cent or more. In 25 cases, 1.3 to 2 times the area moved the energy by 0.02 eV on average (1%), and 0.19 at most. On ten metallic faces two more held layers moved CO's and O's energies by 0.06 eV on average (2%), and by 0.13 at most.", "notes": ["The pattern of O is borrowed from W(110)."], "doubts": ["Some of these results are doubtful; see the notes after them."], "adsorption_energy_eV": {"r²SCAN+rVV10": -2.18, "rev-vdW-DF2": -1.68, "vdW-DF2": -1.09}, "agreement": "The 3 functionals agree on the sign. They span 1.09 eV, or 50% of r²SCAN+rVV10's value.", "lower_product_from_another_start": {"about": "So in r²SCAN+rVV10 the whole adsorbate is at best metastable. The barrier to this wasn't calculated and may be high, and other products may lie lower.", "binding": "It is split into C12H30HfN3 (bonded to the surface's O) and C4H10N (bonded to the surface's Mo). Within the adsorbate 1 Hf–N bond opened.", "energy_from_the_same_zero_eV": {"r²SCAN+rVV10": -2.35, "rev-vdW-DF2": -1.85, "vdW-DF2": -1.84}}, "log10_of_the_desorption_rate_per_s": {"about": "Only an estimate, which takes the binding energy for the barrier. Its prefactor of 1e16 per second is assumed, and could be off by two or three powers of ten. Each 0.1 eV of error in the energy is about another, and r²SCAN+rVV10 mostly binds too strongly, so the true rate is probably higher, and may lie outside the range. A reaction may come first.", "150 °C": {"r²SCAN+rVV10": -10, "range_over_the_functionals": [-10, 3]}, "300 °C": {"r²SCAN+rVV10": -3, "range_over_the_functionals": [-3, 6]}}, "in_r²SCAN+rVV10": {"geometry": {"about": "A bond here is a distance within 0.4 Å of the sum of two covalent radii, or 0.3 Å with H.", "binding": "Its Hf is bonded to 2 O of the surface; 1 of its N is bonded to 1 Mo of the surface; 1 of its H is bonded to 1 Mo of the surface; 1 of its C is bonded to 1 Mo of the surface.", "bonds_to_the_surface": {"adsorbate Hf (which had bonds to 4 N) to surface O (which had bonds to 3 Mo)": {"ang": [2.37, 2.42], "bond_index_ICOBI": [0.31, 0.28]}, "adsorbate N (which had bonds to 2 C and 1 Hf) to surface Mo (which had 1 O among its neighbours)": {"ang": [2.25], "bond_index_ICOBI": [0.43]}, "adsorbate H (which had bonds to 1 C) to surface Mo (which had 1 O among its neighbours)": {"ang": [1.98], "bond_index_ICOBI": [0.12]}, "adsorbate C (which had bonds to 1 C, 2 H and 1 N) to surface Mo (which had 1 O among its neighbours)": {"ang": [2.54], "bond_index_ICOBI": [0.11]}}, "height_of_its_lowest_N_over_the_outermost_O_ang": 1.32, "its_most_changed_bonds_free_and_adsorbed_ang": {"Hf–N": [[2.051, 2.304], [2.04, 2.099], [2.036, 2.084], [2.041, 2.085]], "C–H": [[1.103, 1.179], [1.104, 1.16], [1.1, 1.136], [1.107, 1.092]], "C–N": [[1.454, 1.476], [1.447, 1.428], [1.45, 1.438], [1.455, 1.466]]}, "angles_free_and_adsorbed_deg": {"at its bonded N": [[112.4, 123.8, 123.8], [104.5, 112.2, 114.2]]}, "largest_move_in_the_slab_but_for_H_ang": {"Mo": 0.4}, "shortest_distance_to_its_periodic_images_ang": 4.85}, "parts_of_the_energy_eV": {"straining_the_slab": 0.98, "straining_the_adsorbate": 2.67, "between_its_periodic_images_without_the_slab": -0.02, "joining_the_two_in_those_shapes": -5.81}, "rVV10's_term_within_the_whole_eV": -1.73, "bader_charges_e": {"net_on_the_adsorbate's_atoms": 0.41, "at_its_closest_bonds_before_and_after": {"adsorbate N (which had bonds to 2 C and 1 Hf)": [-1.27, -1.19], "adsorbate Hf (which had bonds to 4 N)": [2.4, 2.5], "surface O (which had bonds to 3 Mo)": [-1.09, -1.2], "adsorbate H (which had bonds to 1 C)": [-0.04, -0.12]}}, "dipole_of_the_free_adsorbate_debye": 0.57, "work_function_clean_and_covered_eV": [5.18, 4.01], "d_band_centre_of_the_clean_site_from_the_fermi_level_eV": {"Mo": -0.36}, "other_relaxed_structures": [{"binding": "Its Hf is bonded to 2 O of the surface; 2 of its N are each bonded to 1 Mo of the surface.", "closest_bonds": ["adsorbate Hf (which had bonds to 4 N) to surface O (which had bonds to 3 Mo), 2.27 Å", "adsorbate Hf (which had bonds to 4 N) to surface O (which had bonds to 3 Mo), 2.39 Å"], "energy_from_the_same_zero_eV": -2.1}, {"binding": "Its Hf is bonded to 1 O of the surface.", "closest_bonds": ["adsorbate Hf (which had bonds to 4 N) to surface O (which had bonds to 3 Mo), 2.47 Å"], "energy_from_the_same_zero_eV": -2.03}], "structure": {"about": "In Å, from the slab's nearest atom, with z along the outward normal.", "cell_ang": [[13.704, 0.0, 0.0], [-5.41, 13.261, 0.0], [0.0, 0.0, 32.0]], "adsorbate": ["Hf -1.67 -1.49 2.95", "C -5.33 -3.53 3.61", "C -4.40 -2.62 2.81", "N -3.66 -1.64 3.55", "C -4.48 -0.93 4.53", "C -5.66 -0.15 3.95", "H -4.80 -3.97 4.45", "H -6.19 -2.98 3.99", "H -5.70 -4.33 2.97", "H -3.68 -3.26 2.26", "H -5.02 -2.15 1.98", "H -4.86 -1.64 5.28", "H -3.84 -0.24 5.08", "H -6.35 -0.80 3.40", "H -6.22 0.32 4.75", "H -5.32 0.62 3.25", "C -0.47 1.00 6.44", "C -1.45 0.06 5.73", "N -0.89 -0.91 4.79", "C 0.24 -1.64 5.38", "C -0.08 -2.38 6.68", "H -1.03 1.67 7.09", "H 0.10 1.61 5.74", "H 0.24 0.46 7.06", "H -2.03 -0.46 6.51", "H -2.17 0.68 5.20", "H 1.08 -0.96 5.56", "H 0.60 -2.36 4.65", "H -0.96 -3.01 6.55", "H -0.28 -1.69 7.50", "H 0.76 -3.01 6.97", "C -2.53 -5.55 3.67", "C -1.84 -4.31 4.24", "N -1.11 -3.49 3.26", "C 0.06 -4.10 2.72", "C 0.79 -5.17 3.52", "H -3.32 -5.29 2.97", "H -1.83 -6.20 3.14", "H -2.97 -6.13 4.49", "H -1.14 -4.63 5.02", "H -2.57 -3.67 4.72", "H 0.79 -3.33 2.46", "H -0.17 -4.57 1.69", "H 1.68 -5.46 2.96", "H 1.11 -4.78 4.48", "H 0.19 -6.07 3.68", "C -2.52 1.71 2.80", "C -1.01 1.61 2.78", "N -0.55 0.35 2.15", "C 0.86 0.06 2.39", "C 1.71 1.02 3.18", "H -3.03 0.83 3.21", "H -2.96 1.88 1.80", "H -2.82 2.58 3.40", "H -0.59 2.49 2.29", "H -0.65 1.62 3.81", "H 1.43 -0.04 1.37", "H 1.00 -0.97 2.76", "H 2.76 0.72 3.11", "H 1.42 0.99 4.23", "H 1.64 2.05 2.82"], "nearest_atoms_of_the_slab": ["Mo 0.00 0.00 0.00", "O 0.81 3.41 0.80", "O 2.24 -2.76 0.80", "O -3.89 -5.83 0.79", "Mo -1.03 -5.24 -0.36", "O -6.40 -4.79 0.80", "O -0.41 -1.94 1.00", "Mo 2.59 -1.16 -0.42", "O -2.82 -0.84 0.93", "Mo -2.47 0.88 -0.36", "O -1.36 -6.87 0.82", "O -5.31 0.33 0.80", "Mo -4.44 -1.19 -0.29", "Mo 0.59 -3.20 -0.32", "Mo 1.68 1.93 -0.35", "O 3.33 2.34 0.79", "O -1.72 4.39 0.81", "Mo -0.84 2.95 -0.34", "Mo -6.07 -3.17 -0.37", "Mo -3.54 -4.21 -0.39", "Mo -3.38 3.94 -0.32", "Mo -5.02 1.92 -0.38", "Mo 1.50 -6.24 -0.39", "O 1.17 -7.85 0.80", "Mo -1.90 -2.20 -0.36", "Mo 4.21 0.87 -0.33", "O -7.85 1.32 0.81", "Mo -6.97 -0.15 -0.31"]}}, "as_the_other_functionals_relaxed_it": {"rev-vdW-DF2": {"lattice_longer_by_percent": 0.1, "bond_from_its_Hf_to_O_ang": 2.38}, "vdW-DF2": {"lattice_longer_by_percent": 2.7, "binding": "Its Hf is bonded to 1 O of the surface; 1 of its N is bonded to 1 Mo of the surface.", "bond_from_its_Hf_to_O_ang": 2.41}}, "orbital_levels_from_the_vacuum_eV": {"about": "An empty level within 1.2 eV of the vacuum is left out.", "r²SCAN+rVV10": {"free_adsorbate": {"highest_filled": -4.54}}}, "notes_on_the_results": {"doubts": ["In vdW-DF2 the lower product moved an atom of the slab by 2.1 Å, against 0.3 in r²SCAN+rVV10, and opened 3 bonds in all, against 1, so that value may be for another structure."]}, "runs_below": "They are those on the slab with its adsorbate, and any that ran out of memory. The references' had like inputs, and are left out with their warnings. The first steps were stopped after six on purpose, which the DFT code can call a failure.", "run_times": ["relaxations with a learned potential, and not DFT (178 atoms): 72 s on one shared H100.", "search for poses with the learned potential PET-MAD-S 1.6.0 and D3 (178 atoms): 3,058 s on 16 vCPUs (AMD EPYC).", "r²SCAN+rVV10 first steps from several poses in the DFT code, 3 runs (178 atoms): 1,171 to 2,407 s each on 16 vCPUs (AMD EPYC).", "r²SCAN+rVV10 relaxation, 5 runs (178 atoms): 1,183 to 2,904 s each on 16 vCPUs (AMD EPYC).", "r²SCAN+rVV10 single point, 4 runs (178 atoms): 354 to 889 s each on 32 vCPUs (AMD EPYC, Intel Xeon).", "rev-vdW-DF2 relaxation, 2 runs (178 atoms): 929 to 1,311 s each on 16 vCPUs (AMD EPYC).", "rev-vdW-DF2 single point, 2 runs (178 atoms): 110 to 153 s each on 32 vCPUs (AMD EPYC).", "vdW-DF2 relaxation, 2 runs (178 atoms): 1,926 to 2,753 s each on 16 vCPUs (AMD EPYC).", "vdW-DF2 single point, 2 runs (178 atoms): 203 to 226 s each on 32 vCPUs (AMD EPYC).", "run in the DFT code that needed more memory: 37 s on 8 vCPUs (AMD EPYC)."]}